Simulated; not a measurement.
{"formula": "Ag8SnSe6", "space_group": "Pmn2_1", "property": "the gap and the moments in a hybrid functional", "method": {"name": "a hybrid functional, starting from the crystal as relaxed in r²SCAN", "program": "dft", "settings": {"hybrid": "r2SCAN0"}, "run_in": "r²SCAN0", "as_run": ["The DFT code calculated the crystal as relaxed in r²SCAN, with no atom moved, in r²SCAN0, which has 25% exact exchange at every range, with the rest of exchange and correlation from r²SCAN."], "in_general": "Bands and any moments are made self-consistent in the hybrid from the ground state's magnetic order, with atoms held and without spin–orbit coupling. The less a crystal screens, the more exact exchange it needs. In our tests against 125 nonmagnetic solids' measured gaps, HSE06 was mostly nearer where PBE0 gave under 5 eV, which averaged 0.5 too wide. PBE0 was nearer above. Beyond 6.5 eV both fell short. The DFT code gives the levels and the moments, and our own scripts find the band edges among them."}, "notes": ["The DFT code calculated the crystal as relaxed in r²SCAN, with no atom moved, in r²SCAN0, which has 25% exact exchange at every range, with the rest of exchange and correlation from r²SCAN."], "values": {"band_gap_by_r²SCAN0_in_eV": 1.71}, "structure": {"cell": {"a": 8.057, "b": 7.843, "c": 11.028}, "sites": [["Ag", "2a", 0, 0.1224, 0], ["Ag", "2a", 0, 0.2096, 0.4288], ["Ag", "4b", 0.2181, 0.6663, 0.0978], ["Ag", "4b", 0.212, 0.612, 0.8244], ["Ag", "4b", 0.1921, 0.0338, 0.2226], ["Sn", "2a", 0, 0.7486, 0.475], ["Se", "2a", 0, 0.3128, 0.2031], ["Se", "2a", 0, 0.5007, 0.6225], ["Se", "2a", 0, 0.7915, 0.9561], ["Se", "2a", 0, 1.0051, 0.613], ["Se", "4b", 0.2405, 0.2538, 0.8479]], "relaxed_in": "r²SCAN", "starting_structure": "a measured one from the Crystallography Open Database"}, "notes_on_the_results": {"notes": ["Band gap (r²SCAN0): 1.71 eV, direct, at Γ. r²SCAN's own gap is 0.37 eV, and direct."]}, "run_times": {"this_calculation": ["r²SCAN0 single point (30 atoms, 24 k-points): 77 s on 32 vCPUs (AMD EPYC).", "r²SCAN0 single point with band energies (30 atoms, 24 k-points, bands at 5 k-points): 2.3 min on 32 vCPUs (AMD EPYC).", "Together these used 1.9 vCPU-hours."]}}